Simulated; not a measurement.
{"formula": "V3Ga", "space_group": "Cmcm", "property": "optical response and colour of a metal", "method": {"name": "r²SCAN", "program": "dft", "known_error": "In our tests on 21 metals, its reflectance near 633 nm missed the measured one by 4 percentage points in the median, but by 19 to 28 in copper, TiN and AuAl₂, and in an earlier test by 38 in VN."}, "notes": ["The spectrum is that of independent particles, without local fields or spin–orbit coupling. The free electrons' damping isn't calculated, but taken as 0.1 eV. The transitions between bands are smeared by 0.1 eV, and their lifetimes, which would smooth peaks and dips, are left out.", "A reflectance is a flat surface's at normal incidence, and the colour is that of its mirror reflection in daylight. They and ε are means over polarisations. The film is free-standing and has that mean ε, and the sunlight is AM1.5G. The sphere is far smaller than the wavelength, and a value for a range is a mean over photon energy. The dip is the lowest clear local minimum from 390 to 750 nm, and its place is only rough.", "These are the figures of the magnetic order that is given, and can change much with that order. The plasma energy and colour can be far off if the moments are false.", "The lowest plasmon is taken as the first energy at which ε₁ rises through zero with an ε₂ under 2, or under 5 if that zero is sharp. The strongest peak of energy loss can lie far higher. Over 8 eV ε₁ often grazes zero, so the plasmon can be many eV wide, and another zero could have counted. Its energy hasn't been tested against measurement.", "The remaining notes are on the crystal's structure and ground state.", "r²SCAN can give a metal moments that are too large, or that the real one lacks, and can choose the wrong order."], "caution": "The crystal's structure or ground state is in some doubt; see the notes after the results.", "values": {"unscreened_plasma_energy_of_free_electrons_eV": 2.07, "least_unscreened_plasma_energy_over_polarisations_eV": 1.99, "polarisation_of_plasmon_and_onset": "none, as they are those of the mean ε", "lowest_plasmon_eV": 19.22, "interband_onset_eV": null, "reflectance_percent": {"450 nm": 55, "550 nm": 53, "633 nm": 57, "650 nm": 57}, "permittivity_at_633_nm": {"ε1": 4.0, "ε2": 28}, "dip_in_reflectance": {"wavelength_nm": 540, "reflectance_percent": 53}, "interband_ε2": {"0.5 eV": 71, "0.75 eV": 48, "1 eV": 44, "1.25 eV": 42, "1.5 eV": 37, "2 eV": 27, "3 eV": 26, "5 eV": 8.6}, "colour_CIELAB": {"L*": 79, "a*": 3, "b*": -1, "C*": 3}, "sunlight_absorbed_by_an_opaque_piece_percent": 41, "daylight_through_a_10_nm_film_percent": 18, "width_of_hyperbolic_range_eV": 0.0, "absorption_of_a_small_sphere_in_water_um2_per_um3": {"400 to 700 nm": 9.7, "700 to 1350 nm": 3.5}, "mean_interband_ε2_from_800_to_2500_nm": 46}, "structure": {"cell": {"a": 5.756, "b": 8.804, "c": 4.288}, "sites": [["V", "4c", 0, 0.1321, 0.25], ["V", "8g", 0.2479, 0.3929, 0.25], ["Ga", "4c", 0, 0.6533, 0.25]], "relaxed_in": "r²SCAN", "starting_structure": "a calculated one from the Open Quantum Materials Database"}, "ground_state": {"method": "r²SCAN", "program": "dft", "energy_above_hull_meV_per_atom": 29, "magnetic_order": "antiferromagnetic"}, "notes_on_the_results": {"notes": ["The free electrons' plasma energy is 2.07 eV (2.0 along a, 2.0 along b and 2.2 along c). The mean ε₁ first rises through zero at 0.15 eV, but with an ε₂ of 153 that is too damped to count as a plasmon. The lowest zero that is sharp, or has little loss, is the plasmon at 19.22 eV.", "The mean ε₂ of the transitions between bands is already over 1 at 0.3 eV, the lowest energy that is looked at, so no onset is given. A clear window, in which it stays under 1 just above the plasmon, is looked for only where the plasmon lies under 5 eV.", "The absorption of a small sphere of it in water has no strong, clear peak between 0.5 and 5 eV, but rises to 62 μm² per μm³ by 5 eV. The sphere's plasmon needs ε₁ near −3.5 and a small ε₂.", "From 2.58 eV to 2.82 eV, ε₁ is negative for one polarisation and positive for another, and that is the widest of several such stretches. But to count as hyperbolic it has to be larger in size than ε₂ in both, and no such range is 0.05 eV wide. Within that stretch it comes nearest at 2.68 eV, where ε is 6.6 + 25i along a, 5.7 + 23i along b and −0.77 + 24i along c.", "The remaining notes are on the crystal's structure and ground state.", "The crystal lies 29 meV per atom above another structure of this formula, one from our own calculations in space group Fm-3m."]}, "run_times": {"this_property": ["r²SCAN single point with independent-particle optics (8 atoms, 768 k-points, 192-point k-mesh for the optics, 118 bands, k·p interpolation between the k-points, spin-polarised): 64 s on 16 vCPUs (AMD EPYC)."]}}